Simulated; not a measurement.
{"formula": "Ru2TiSn", "space_group": "Fm-3m", "property": "self-trapping of a carrier as a small polaron", "of": {"carrier": "electron"}, "method": {"name": "r²SCAN supercell at one k-point, searched from several distortions in PBEsol, with the carrier's self-interaction avoided by taking its energy from an orbital of the distorted, neutral cell and its forces from a run with a twentieth of it", "program": "VASP 6.6.1, with our DFT code for the permittivities", "known_error": "In 34 cases in oxides and halides, of which only three were free holes, it agreed with measurement on whether a carrier traps itself."}, "notes": ["A starting distortion around a single atom was calculated for Ru and Ti, and for no other element.", "The values leave out spin–orbit coupling.", "The remaining notes are on the crystal's structure and ground state.", "In an intermetallic compound, boride, carbide or silicide of a transition metal, the gap in r²SCAN can be too wide as well as too narrow."], "structure": {"cell": {"a": 6.252}, "sites": [["Ru", "8c", 0.25, 0.25, 0.25], ["Ti", "4a", 0, 0, 0], ["Sn", "4b", 0.5, 0.5, 0.5]], "relaxed_in": "r²SCAN", "starting_structure": "a calculated one from the Materials Cloud three-dimensional crystals database, as copied in the data set Massive Atomic Diversity"}, "values": {"trapping_energy_eV": 0.0}, "ground_state": {"method": "r²SCAN", "program": "our DFT code", "energy_above_hull_meV_per_atom": 0, "magnetic_order": "none"}, "notes_on_the_results": {"notes": ["The supercell has 52 atoms, and its images lie 9.9 Å apart. In that cell, at one mean-value k-point, away from Γ, VASP relaxed two starting distortions with PBEsol, in which none bound the electron, and then the likeliest of them with r²SCAN. In r²SCAN, at that k-point, the undistorted cell's lowest empty orbital is 91% on Ru and 8% on Ti, counting only what lies within spheres about the atoms, which would miss much of it if it is s-like.", "No self-trapped electron was found. From the likeliest starting structure it spread too far to count as localised in both functionals, even when the forces that it exerts on the atoms were artificially increased. So the trapping energy is given as 0. A large polaron, wider than the cell, isn't ruled out."]}, "run_times": {"this_property": ["Our DFT code, r²SCAN single point (4 atoms, 5×5×5 k-mesh): 4 s on 4 vCPUs (Intel Xeon Platinum 8259CL).", "Our DFT code, r²SCAN DFPT permittivity and Born charges with their ground state (4 atoms, 5×5×5 k-mesh): 42 s on 4 vCPUs (AMD EPYC).", "Our DFT code, r²SCAN DFPT Γ-point phonons with their ground state (4 atoms, 5×5×5 k-mesh): 69 s on 4 vCPUs (AMD EPYC)."]}}